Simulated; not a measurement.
{"formula": "BaBiBS4", "space_group": "C2/m", "property": "surface energy and band edges", "of": {"face": "(0 0 1)", "termination": "2 S, with B at 0.64 Å beneath it as cut"}, "method": {"name": "r²SCAN on a slab, with HSE06 for the band edges that are marked so", "program": "dft", "known_error": "In our tests on ten faces, ionisation energies were on average 0.4 eV off in HSE06 and 0.8 in r²SCAN, and up to 1.1 and 1.7 too low (MgO), and seven faces' affinities 0.3 and 0.4 eV off on average, and up to 0.9 and 1.2; the surface energy is untested."}, "notes": ["The cut breaks 8.4 Ba–S (3.47 Å) bonds per nm², for the two new faces together.", "The slab is bare and stoichiometric. A learned potential (PET-OMat) chose its cut and starting positions, from which r²SCAN relaxed it, with its middle held. A reconstruction may have been missed.", "The remaining notes are on the crystal's structure and ground state.", "Without spin–orbit coupling, the gap in r²SCAN of a compound of Pb, Bi or Po can be far wider than the real one, as it is in PbTe and Bi₂Te₃.", "With spin–orbit coupling a gap in r²SCAN is usually too narrow, so it needn't be nearer the real one than the gap without."], "values": {"surface_energy_J_per_m2": 0.16, "ionisation_energy_eV": 6.05, "electron_affinity_eV": 3.71, "ionisation_energy_hse06_eV": 6.37, "electron_affinity_hse06_eV": 3.59, "gap_at_face_eV": 2.34, "tensile_surface_stress_averaged_over_directions_N_per_m": 0.0, "outer_atoms_move_out_from_slab_middle_A": {"S": -0.08}}, "structure": {"cell": {"a": 15.173, "b": 6.269, "c": 7.676, "beta": 101.29}, "sites": [["Ba", "4i", 0.1805, 0, 0.1905], ["Bi", "4i", 0.4515, 0, 0.2419], ["B", "4i", 0.1041, 0, 0.656], ["S", "4i", 0.0348, 0, 0.82], ["S", "4i", 0.3397, 0, 0.9546], ["S", "8j", 0.1395, 0.2477, 0.5708]], "relaxed_in": "r²SCAN", "starting_structure": "a measured one from the Crystallography Open Database", "slab": {"atoms": 42, "thickness_A": 22.6, "surface_cell": {"a": 6.27, "b": 8.21, "gamma": 67.6}}}, "ground_state": {"method": "r²SCAN", "program": "dft", "energy_above_hull_meV_per_atom": 0, "magnetic_order": "none"}, "notes_on_the_results": {"notes": ["The values leave out spin–orbit coupling, which takes the crystal's gap from 2.34 to 2.03 eV, and can move both band edges."]}, "run_times": {"this_property": ["The learned potential PET-OMat, first guess at the structure, which DFT may not use (14 atoms): 10 s on 4 vCPUs (Intel Xeon).", "The learned potential PET-OMat, screening and relaxations of candidate slabs, 3 runs (at most 128 atoms): from 75 s (1 face) to 7.3 min (16 faces) on 16 vCPUs (AMD EPYC), summing to 10 min.", "r²SCAN relaxation in a fixed cell, 6 runs (9 k-points, cell with vacuum): from 12 s (28 atoms, 5 steps) to 25 s (42 atoms, 5 steps) on 16 vCPUs (AMD EPYC), summing to 1.8 min.", "r²SCAN single point, 5 runs (cell with vacuum): from 13 s (28 atoms, 12 k-points) to 21 s (42 atoms, 16 k-points) on 16 vCPUs (AMD EPYC), summing to 86 s.", "r²SCAN single point, 7 runs: from 13 s (14 atoms, 48 k-points) to 27 s (28 atoms, 8 k-points, cell with vacuum) on 4 vCPUs (AMD EPYC), summing to 2.1 min.", "r²SCAN single point with band energies, 3 runs (42 atoms, cell with vacuum): from 37 s (8 k-points, bands at 15 k-points) to 43 s (16 k-points, bands at 13 k-points) on 16 vCPUs (AMD EPYC), summing to 2.0 min.", "r²SCAN single point with band energies (14 atoms, 30 k-points, bands at 1 k-point): 13 s on 4 vCPUs (AMD EPYC).", "HSE06 single point with band energies (14 atoms, 30 k-points, bands at 5 k-points): 20 s on 16 vCPUs (AMD EPYC).", "HSE06 single point, 3 runs (28 atoms, 4 k-points, cell with vacuum): 24 to 29 s each on 16 vCPUs (AMD EPYC), summing to 79 s.", "Together these used 4.7 vCPU-hours.", "These runs were for 3 cuts of its faces together."]}}